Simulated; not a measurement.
{"formula": "HfO2", "space_group": "Fm-3m", "property": "thermal expansion", "method": {"name": "harmonic phonons by finite displacements in r²SCAN", "program": "Our DFT code for the forces and phonopy 4.13 for the interpolation, with our own scripts for the force constants and sums", "known_error": "In our tests of r²SCAN, 11 of 136 crystals with a measured structure had an imaginary mode, and in 7 crystals whose lowest mode was at 20i to 73i cm⁻¹, VASP's lay within 9 cm⁻¹ of it."}, "notes": ["The values leave out spin–orbit coupling.", "The remaining notes are on the crystal's structure and ground state.", "The gap in r²SCAN is typically 20 to 30% too narrow, by our tests."], "values": {"mean_linear_expansion_at_300_K_1e-6_per_K": null}, "structure": {"cell": {"a": 5.058}, "sites": [["Hf", "4a", 0, 0, 0], ["O", "8c", 0.25, 0.25, 0.25]], "relaxed_in": "r²SCAN", "starting_structure": "a calculated one from the Materials Project"}, "ground_state": {"method": "r²SCAN", "program": "our DFT code", "energy_above_hull_meV_per_atom": 81, "magnetic_order": "none"}, "notes_on_the_results": {"notes": ["No expansion was calculated, since the quasi-harmonic approximation needs every phonon to be real.", "There are imaginary modes at 4 of the 19 wavevectors that were calculated. The lowest calculated mode is 230i cm⁻¹ at X. It has 100% of its kinetic energy on O, and moves the atoms mostly along the wavevector. O moves furthest. So the crystal would distort at 0 K, unless zero-point motion prevents it. Heat can make such a structure stable, which harmonic phonons can't show.", "The remaining notes are on the crystal's structure and ground state.", "The crystal lies 81 meV per atom above another structure of this formula, a measured one (COD 1528988) in space group P2_1/c."]}, "run_times": {"this_property": ["Our DFT code, r²SCAN single point, 15 runs: from 5 s (3 atoms, 8×8×8 k-mesh) to 29 s (12 atoms, 128 k-points) on 4 vCPUs (AMD EPYC), summing to 4.7 min.", "Our DFT code, r²SCAN single point, 26 runs (24 atoms, 64 k-points): 11 to 21 s each on 16 vCPUs (AMD EPYC), summing to 7.3 min.", "Our DFT code, r²SCAN DFPT permittivity and Born charges with their ground state (3 atoms, 7×7×7 k-mesh, further k-points of its own for the field's response): 7 s on 4 vCPUs (AMD EPYC).", "phonopy, phonon spectrum and thermal properties from given force constants (3 atoms): 2 s on 4 vCPUs (AMD EPYC).", "phonopy, phonon density of states from given force constants (3 atoms): 8 s on 4 vCPUs (AMD EPYC).", "Together these used 2.3 vCPU-hours."]}}